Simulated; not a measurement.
{"series": "CoH(PF3)2* → Co(PF3)2* + H*, on the clean faces of conductors", "what_changes": "the face", "about": "These values are gathered from the members' own records, and the series may have further members that aren't given here. A pair of members is compared in the methods that have both. The methods disagree on it if two put it in opposite orders, each by more than any stated margin, and it's otherwise too close to tell if one is within that margin. Signs are counted likewise. A percentage is null where the mean size is within the margin. Agreement between methods doesn't show that they're right.", "quantities": [{"quantity": "the reaction's energy, in eV", "methods_and_checks": ["Plane-wave PAW DFT. rev-vdW-DF2 made the structures and vibrations, from starts that learned potentials proposed, and r²SCAN+rVV10, optB88-vdW and RPBE are single points on those structures. optB88-vdW is close kin to rev-vdW-DF2, so their agreement shows little, and RPBE has no dispersion, so it binds large fragments too weakly. A star marks what is adsorbed. Each fragment is alone in its cell on a clean face, where a film that grows is crowded and rough. Energies are electronic, with no zero-point energy unless they say so. Against 9 binding energies of H, O and small molecules on Ru, Rh and Ir, derived from measurements, the mean absolute error was 0.33 eV (29% of the mean size) in rev-vdW-DF2, 0.49 (43%) in r²SCAN+rVV10, 0.33 (29%) in optB88-vdW and 0.29 (25%) in RPBE. In rev-vdW-DF2, all of them were too strong. RPBE's error is mostly that of NH₃ and two alkanes, which it binds too weakly or not at all. In rev-vdW-DF2, 7 differences between them of over 0.2 eV (0.61 on average) were 25% off, and 100% had the right sign. So rev-vdW-DF2 missed our pass mark (0.2 eV and 25%, with differences under 50% off and 85% right in sign). Trends between faces are barely tested. No measured case had a halogen, a precursor or a large ligand, or was on Mo or a compound. In all 26 whole reactions that were checked against tabulated enthalpies (of metal halides, carbonyls and RuO₄), all four methods put the way from the gaseous precursor to the film too far uphill, by a mean 1.6 to 1.9 eV a molecule (47% to 57% of the mean size). Their spread doesn't show this error, and how it's shared among the steps is unknown."], "members": [{"member": "Co(0001)", "note": "Co(PF3)2* has a ligand that touches its Co only by another atom than the usual P, which is 3.13 Å away. Co(PF3)2* has a ligand that touches its Co only by another atom than the usual P, which is 3.13 Å away.", "rev-vdW-DF2": -0.36, "r²SCAN+rVV10": -0.6, "optB88-vdW": -0.32, "RPBE": 0.05}, {"member": "CoAl(110)", "rev-vdW-DF2": -0.26, "r²SCAN+rVV10": -0.22, "optB88-vdW": -0.25, "RPBE": -0.18}, {"member": "CoSi(100)", "note": "Co(PF3)2* has a moment, but r²SCAN+rVV10 would make the whole slab a magnet. So that method ran without spin, and its energy includes rev-vdW-DF2's change with spin, of -0.09 eV. Co(PF3)2* is 0.27 eV higher in rev-vdW-DF2 in the lowest pose found with no bond past the usual limit.", "rev-vdW-DF2": 0.19, "r²SCAN+rVV10": 0.13, "optB88-vdW": 0.2, "RPBE": 0.08}, {"member": "CoSi₂(110)", "rev-vdW-DF2": 0.08, "r²SCAN+rVV10": 0.06, "optB88-vdW": 0.05, "RPBE": 0.1}, {"member": "CoSi₂(111)", "rev-vdW-DF2": -0.34, "r²SCAN+rVV10": -0.39, "optB88-vdW": -0.35}]}, {"quantity": "the barrier, as the rise from the reactants to the highest of them, the top and the products, in eV", "methods_and_checks": ["Plane-wave PAW DFT. rev-vdW-DF2 made the structures and vibrations, from starts that learned potentials proposed, and r²SCAN+rVV10, optB88-vdW and RPBE are single points on those structures. optB88-vdW is close kin to rev-vdW-DF2, so their agreement shows little, and RPBE has no dispersion, so it binds large fragments too weakly. A star marks what is adsorbed. Each fragment is alone in its cell on a clean face, where a film that grows is crowded and rough. Energies are electronic, with no zero-point energy unless they say so. Against 15 barriers of small molecules on Ru, Rh, Ir and NiAl, derived from measurements (three are those of functionals that match molecular beams, one of them RPBE), the mean absolute error was 0.41 eV (46% of the mean size) in rev-vdW-DF2, 0.50 (55%) in r²SCAN+rVV10, 0.35 (39%) in optB88-vdW and 0.16 (18%) in RPBE. On average rev-vdW-DF2 put the 7 from the gas 0.56 eV (77%) too low, the 5 splittings on the surface 0.29 eV (31%) too low and the 3 recombinations 0.28 eV (22%) too high. In rev-vdW-DF2, 29 differences between them of over 0.2 eV (0.87 on average) were 58% off, and 86% had the right sign. So rev-vdW-DF2 missed our pass mark (0.2 eV and 25%, with differences under 50% off and 85% right in sign). RPBE met it. Trends between faces are barely tested. No measured case had a halogen, a precursor or a large ligand, or was on Mo or a silicide. In all 26 whole reactions that were checked against tabulated enthalpies (of metal halides, carbonyls and RuO₄), all four methods put the way from the gaseous precursor to the film too far uphill, by a mean 1.6 to 1.9 eV a molecule (47% to 57% of the mean size). Their spread doesn't show this error, and how it's shared among the steps is unknown."], "members": [{"member": "Co(0001)", "note": "Co(PF3)2* has a ligand that touches its Co only by another atom than the usual P, which is 3.13 Å away. Co(PF3)2* has a ligand that touches its Co only by another atom than the usual P, which is 3.13 Å away.", "r²SCAN+rVV10": 0.34, "optB88-vdW": 0.39, "RPBE": 0.53}, {"member": "CoAl(110)", "note": "The Co–H distance is already 1.88 Å in the minimum before this saddle, which is past what counts as a bond. On a rigid slab the saddle has no imaginary mode, so its lowest one is left out of the rates.", "rev-vdW-DF2": 0.21, "r²SCAN+rVV10": 0.19, "optB88-vdW": 0.2, "RPBE": 0.3}, {"member": "CoSi(100)", "note": "Co(PF3)2* has a moment, but r²SCAN+rVV10 would make the whole slab a magnet. So that method ran without spin, and its energy includes rev-vdW-DF2's change with spin, of -0.09 eV. Co(PF3)2* is 0.27 eV higher in rev-vdW-DF2 in the lowest pose found with no bond past the usual limit.", "rev-vdW-DF2": 0.44, "r²SCAN+rVV10": 0.49, "optB88-vdW": 0.43, "RPBE": 0.44}, {"member": "CoSi₂(110)", "rev-vdW-DF2": 0.35, "r²SCAN+rVV10": 0.42, "optB88-vdW": 0.34, "RPBE": 0.36}, {"member": "CoSi₂(111)", "rev-vdW-DF2": 0.09, "r²SCAN+rVV10": 0.09, "optB88-vdW": 0.09, "RPBE": 0.08}]}]}